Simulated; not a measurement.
{"formula": "Ta3AsTe3", "space_group": "P6_3/m", "property": "plasma frequency and Fermi velocity", "method": {"name": "r²SCAN", "program": "The DFT code and BoltzTraP2 26.3.1", "known_error": "In our tests on 28 metals, its plasma frequencies missed the measured ones by 13% in the median and were mostly too high, most of all in the magnets Fe and FeSn, at 1.7 and 2.6 times the measured."}, "notes": ["BoltzTraP2 interpolated the bands from 551 irreducible k-points. The sums over the Fermi surface are at 300 K, without spin–orbit coupling. The plasma frequency is Drude's, unscreened. All electrons are taken to have one mean free path λ, which isn't calculated. Correlations that make electrons heavier are left out."], "structure": {"cell": {"a": 10.44, "c": 3.543}, "sites": [["Ta", "6h", 0.5048, 0.1225, 0.25], ["As", "2c", "1/3", "2/3", 0.25], ["Te", "6h", 0.3264, 0.2748, 0.25]], "relaxed_in": "r²SCAN", "starting_structure": "a calculated one, made by putting other elements into a structure from the Materials Project or the Crystallography Open Database and relaxing it with the learned potential PET-OMat"}, "values": {"plasma_frequency_eV": 1.74, "rms_fermi_velocity_1e5_m_per_s": 3.47, "resistivity_times_mean_free_path_1e-16_ohm_m2": 57.9, "lowest_plasma_frequency_eV": 1.42, "highest_plasma_frequency_eV": 2.25, "resistivity_times_mean_free_path_along_best_axis_1e-16_ohm_m2": 34.5, "resistivity_times_mean_free_path_along_worst_axis_1e-16_ohm_m2": 87.7}, "ground_state": {"method": "r²SCAN", "program": "dft", "energy_above_hull_meV_per_atom": 28, "magnetic_order": "none"}, "notes_on_the_results": {"notes": ["The plasma frequency is 1.42 eV in the ab plane and 2.25 along c, with a root mean square of 1.74. On their own k-mesh, these sums have 0.23 states per eV and atom at the Fermi level.", "The resistivity times λ is 87.7 × 10⁻¹⁶ Ω m² in the ab plane and 34.5 along c, with a harmonic mean of 57.9."]}, "run_times": {"this_property": ["r²SCAN single point with band energies, 7 runs (14 atoms, 176 k-points): from 9 s (bands at 35 k-points) to 31 s (bands at 320 k-points) on 16 vCPUs, summing to 2.7 min.", "BoltzTraP2, band interpolation and Boltzmann transport, 4 runs (14 atoms, 7 bands): from 3 s (196 irreducible k-points) to 4 s (90 irreducible k-points) on 4 vCPUs (Intel Xeon), summing to 14 s.", "Together these used 44 vCPU-minutes."]}}